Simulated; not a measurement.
{"formula": "Sr3(PO4)2", "space_group": "R-3m", "property": "the elastic constants, and the bulk, shear and Young's moduli", "method": {"name": "small strains, starting from the crystal as relaxed in PBEsol", "program": "our DFT code", "run_in": "PBEsol", "as_run": ["Our DFT code strained the relaxed crystal, in PBEsol."], "in_general": "The cell is strained slightly along each independent direction, its atoms are relaxed, and the elastic constants are read from the stresses, in the ground state's own method and magnetic order. The moduli are Hill's means for a dense polycrystal at 0 K. They say how a perfect crystal gives at first, and nothing of when it yields or breaks. Our DFT code, VASP or ABINIT gives the forces and stresses, and our own scripts fit the constants to them. Outside our DFT code they also relax the atoms, and they correct VASP's stress for its cutoff."}, "notes": ["Our DFT code strained the relaxed crystal, in PBEsol."], "structure": {"cell": {"a": 5.366, "c": 19.729}, "sites": [["Sr", "3a", 0, 0, 0], ["Sr", "6c", 0, 0, 0.2066], ["P", "6c", 0, 0, 0.4068], ["O", "6c", 0, 0, 0.3288], ["O", "18h", 0.1575, 0.8425, 0.5665]], "relaxed_in": "PBEsol", "starting_structure": "a measured one from the Crystallography Open Database"}, "values": {"bulk_modulus_in_GPa": 95, "shear_modulus_in_GPa": 47, "Young's_modulus_in_GPa": 121}, "notes_on_the_results": {"notes": ["Elastic constants in GPa (atoms relaxed under strains of about 1%, x along a and y in the plane of a and b): C₁₁ = 153, C₁₂ = 64.5, C₁₃ = 55.2, C₃₃ = 198, C₄₄ = 45.0, C₁₄ = −9.9.", "A polycrystal, by Hill's mean: bulk modulus 94.6 GPa, shear modulus 47.2 GPa, Young's modulus 121 GPa, Poisson's ratio 0.29."]}, "run_times": {"this_calculation": ["Our DFT code, PBEsol relaxation in a fixed cell for the elastic constants, 4 runs (13 atoms, 128 k-points): from 6 s (5 steps) to 11 s (4 steps) on 16 vCPUs, summing to 31 s.", "Our DFT code, PBEsol relaxation in a fixed cell for the elastic constants (13 atoms, 128 k-points, 2 steps): 7 s on 4 vCPUs (AMD EPYC).", "Together these used 8.7 vCPU-minutes."]}}